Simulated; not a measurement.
{"conductor": "CoAl (CsCl type)", "space_group": "Pm-3m (221)", "shape": "a free-standing wire along [100]", "atoms_in_the_bare_cut's_repeat": "Al52Co52", "method": "Plane-wave PAW DFT in VASP, which was to relax this cut through the crystal in PBEsol and then PBEsol, and count its open channels.", "no_result": "A run in PBEsol gave no result, as it passed its time limit.", "run_times": ["PBEsol relaxation of a bulk crystal, in VASP (2 atoms): 5 s on 16 vCPUs (AMD EPYC).", "PBEsol bands of a bulk crystal, in VASP (2 atoms): 82 s on 16 vCPUs (AMD EPYC).", "r²SCAN relaxation of a bulk crystal, in VASP, 2 runs (2 atoms): 16 to 30 s each on 16 vCPUs (AMD EPYC).", "r²SCAN bands of a bulk crystal, in VASP (2 atoms): 194 s on 16 vCPUs (AMD EPYC).", "RPBE relaxation of a bulk crystal, in VASP, 2 runs (2 atoms): 6 to 12 s each on 16 vCPUs (AMD EPYC).", "RPBE bands of a bulk crystal, in VASP (2 atoms): 70 s on 16 vCPUs (AMD EPYC).", "PBEsol relaxation of a wire, in VASP, 3 runs (104 atoms): 5,578 to 13,925 s each on 32 vCPUs (AMD EPYC).", "PBEsol single point of a wire, in VASP, 2 runs (104 atoms): 27,998 to 30,595 s each on 32 vCPUs (AMD EPYC).", "relaxation in VASP, with no result as it passed its time limit, 3 runs: 43,204 to 60,004 s each on 32 vCPUs (Intel Xeon)."]}